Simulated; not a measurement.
{"title": "F₂ breaking the Si–Si back bond of (*Si)₃SiF, on Si(111), with one F on each top Si atom", "sort": "cleavage of a back bond", "process": "chemical etching, by neutral molecules or atoms in a vacuum, with no ions, light or solvent", "equation": "(*Si)₃SiF + F₂(g) → (*Si)₂SiF₂ + *SiF", "notation": "A star marks an atom that is bound to the rest of the solid, a dot a dangling bond, and (g) one molecule or atom in the gas.", "surface": "Si(111), with one F on each top Si atom.", "molecules": ["F₂, fluorine"], "series": [{"series": "A molecule breaks one of a surface atom's bonds (the proton's relay: none; the surface: Si(111), with one F on each top Si atom; the site: 1; the bond: to *Si (a back bond); the atom's end groups: F; the atom's bonds to the solid: 3)", "what_changes": "the etchant", "here": "F₂"}, {"series": "A molecule breaks one of a surface atom's bonds (the etchant: F₂; the proton's relay: none; the atom's end groups: F; the atom's bonds to the solid: 3; the kind of bond: one to the solid)", "what_changes": "the surface and its site, and where an atom has unlike bonds the one that breaks", "here": "Si(111), with one F on each top Si atom; site 1; (*Si)₃SiF; bond to *Si (a back bond)"}, {"series": "A molecule breaks one of a surface atom's bonds (the etchant: F₂; the proton's relay: none; the surface: Si(111), with one F on each top Si atom; the site: 1; the atom's end groups at first: F; the kind of bond: one to the solid; the earlier steps' gas: F₂)", "what_changes": "the number of earlier steps on that atom", "here": "0, (*Si)₃SiF, bond to *Si (a back bond)"}, {"series": "A molecule breaks one of a surface atom's bonds (the etchant: X₂; the proton's relay: none; the surface: Si(111), with one X on each top Si atom; the site: 1; the bond: to *Si (a back bond); the atom's end groups: X; the atom's bonds to the solid: 3)", "what_changes": "the halogen X", "here": "F"}], "method": {"slab": "The slab was cut from the bulk crystal, with 3 bilayers and an H-capped back. The lowest bilayer and its H are held. For this record DFT relaxed all but the 27 held atoms of the slab's 72 (Si₅₄H₉F₉), in a periodic cell of 11.53 by 11.53 Å at 120° (1.15 nm²) that is 22.5 Å high.", "dft": "Plane-wave PAW DFT in our DFT code, with a cutoff of 570 eV (around which the plane waves fade out), a 2×2 mesh of k-points shifted from Γ by 0.5 and 0.5 of a step, Gaussian smearing of 0.01 eV and a dipole correction. Each gas is one molecule in a box, at the same cutoff. Structures were converged on r²SCAN+rVV10's own forces, to 0.03 eV/Å unless a doubt says otherwise, by our optimiser, in which a learned potential only chooses the next point. Each energy is then a single point with a search for lower electronic states, magnetic ones included. The values in HSE06-D3(BJ), rev-vdW-DF2, RPBE and ωB97M-V are such single points on r²SCAN+rVV10's structures, and not those methods' own minima or saddles. RPBE has no dispersion term, so can put a state that dispersion binds, as it does a large adsorbed molecule, far too high. VASP 6.6.1 repeated r²SCAN+rVV10's single points, with its own PAW datasets and a cutoff of 600 eV.", "search": "Paths were searched with the potential PET-MAD (PET-MAD-S 1.6, learned from r²SCAN without spin), with D3(BJ) added. From 3 choices of reacting atoms it relaxed 80 poses with the bonds half made, tried to climb from 8 of them to saddles, and drove the bonds from 26 other starts, and found 0 paths. A path, or another reaction altogether, may exist. Beside those counts, a second search from 31 new starts, with another learned potential, offered DFT no further path. Paths that begin after some other reaction were refused. That was so for 21 of the first search's tries, so another reaction may come first. Products with no other broken bond were also sought from every side of the bond. A further try sought open lines along which to lead the etchant to the bond, but none looked promising in PET-MAD, so DFT followed none.", "zero_point_terms": "They are harmonic, from the vibrations of 10 atoms at and around the reacting bonds, with all the others held.", "warnings": "The optimiser's points go through the program's interface for dynamics, which can warn of a trajectory's energy whenever the search jumps to an unrelated structure. A real change of electronic state at a given structure shows against its single point, and is then listed as a doubt."}, "known_errors": ["Where 17 saddles from the same search were set against experiments, mostly for small molecules on silicon and metals, r²SCAN+rVV10's energy from the gas was off by 0.38 eV on average (70% of their mean size), and too low in 16. Against seven measured activation energies of eliminations from silanes, halodisilanes and germanes in the gas, r²SCAN+rVV10 with zero-point terms was off by 0.18 eV on average (8%), and missed our mark on the changes between like reactions (0.28 eV off, or about 100% of their mean size). On those molecules ωB97M-V (7%) and CCSD(T) (5%) met our marks. The highest step of one atom's removal didn't predict the measured activation energies of eight whole etches of Si and SiO₂, and missed our mark. Three of those, all by halogens or their atoms, had a stage for which no path to a stable product was found, and the other five were off by 0.8 eV on average (about 80%).", "In a random 44 steps with a whole barrier, a harder search from another seed moved that by a mean 0.04 eV (3%), and lowered no highest saddle by over 0.05 eV, but in two it found only a barrier 0.3 or 0.5 eV (5 or 48%) higher. Of eight with a partial or stray path, it lowered one by 1.05 eV (75% of those barriers' mean). Of 11 with no barrier, it gave a saddle in one. ", "Energies are electronic ones, extrapolated to no smearing, with no zero-point, thermal or entropy terms and no spin–orbit coupling. They hold for this slab and coverage, and the slab's size wasn't varied for this case."], "doubts": ["In this step both of the molecule's halves form new bonds. A step in which one atom is taken and the rest escapes as a radical wasn't searched, and may be easier.", "The full, ordered layer is an idealised ending."], "reacting_bonds": {"mechanism_searched": "The reacting Si atom gains F, and the Si atom from which it parts gains F.", "where_the_product's_search_began": "directly", "bonds_to_form": ["Si46–F73", "Si37–F74"], "bonds_to_break": ["F73–F74", "Si46–Si37"]}, "outcome": "No path for this step was found, so the barrier is unknown. The search ended thus: “The search with the potential found no path.” The product is the lowest that a separate search with the potential found, relaxed by DFT.", "values": [{"quantity": "barrier", "definition": "No path was found.", "eV": null}, {"quantity": "reaction energy", "definition": "The energy of the surface after the step less that of the reactants apart. It's negative where the step releases energy. In the surface after the step F74 lies 1.7 Å under Si46, where it may not get directly from the gas.", "eV": {"r²SCAN+rVV10": -6.84, "HSE06-D3(BJ)": -6.49, "rev-vdW-DF2": -6.41, "RPBE": -5.57, "ωB97M-V": -6.97, "r²SCAN+rVV10 in VASP": -6.81}, "agreement": "The slab's 4 methods with dispersion agree on the sign, and span 0.56 eV, or 8% of r²SCAN+rVV10's value. RPBE, without dispersion, has the same sign as r²SCAN+rVV10.", "zero_point_term_to_add_eV": {"r²SCAN+rVV10": 0.08}}], "states": {"about": "All of these are r²SCAN+rVV10's, unless a key names another method. An atom's number is its place in the cell, and a bonded neighbour is any atom within about 1.3 times the sum of the covalent radii, which at a saddle can be a mere contact. Energies count from the surface before the step, with any arriving gas far away. Bader's charges are left out where their basins were doubtful, and on a slab with covalent bonds between like atoms, where their signs can mislead. Löwdin's are on another scale, and are too positive by the electrons that their orbitals miss, as their mean shows. A slab's gap and edges are those of the whole thin slab at its k-points, surface states and underside included, so they aren't the material's own. Those points omit Γ, so they can overstate even the slab's gap, and serve only to compare states. Where a molecule has no bound empty level, its LUMO is a state of its box. The dipole is the whole cell's, and is positive where its positive end is on top.", "in_order": [{"state": "the surface before the step", "is": "a minimum", "lengths_Å": {"Si46–Si37": 2.34}, "bonded_neighbours_Å": {"Si37": "Si50 2.34, Si46 2.34, Si49 2.35, Si31 2.35", "Si46": "F64 1.60, Si37 2.34, Si45 2.34, Si43 2.35"}, "loewdin_charges_e": {"Si37": -0.1, "Si46": 0.73, "mean of all atoms": 0.05}, "gap_eV": {"r²SCAN+rVV10": 1.29, "HSE06-D3(BJ)": 1.73}, "band_edges_from_the_vacuum_eV": {"r²SCAN+rVV10": {"highest_filled": -6.8, "lowest_empty": -5.51}, "HSE06-D3(BJ)": {"highest_filled": -7.18, "lowest_empty": -5.45}}, "dipole_e_Å": -1.21}, {"state": "the arriving gas", "is": "a molecule of F₂", "lengths_Å": {"F73–F74": 1.4}, "bonded_neighbours_Å": {"F73": "F74 1.40", "F74": "F73 1.40"}, "loewdin_charges_e": {"F73": 0.02, "F74": 0.02, "mean of all atoms": 0.02}, "homo_lumo_gap_eV": {"r²SCAN+rVV10": 4.73, "HSE06-D3(BJ)": 7.19}}, {"state": "the surface after the step", "is": "a minimum", "energy_eV": -6.84, "lengths_Å": {"Si46–F73": 1.6, "Si37–F74": 1.66, "F73–F74": 2.46, "Si46–Si37": 3.5}, "bonded_neighbours_Å": {"Si37": "F74 1.66, Si31 2.31, Si49 2.32, Si50 2.32", "Si46": "F64 1.60, F73 1.60, F74 2.25, Si45 2.36, Si43 2.36", "F73": "Si46 1.60", "F74": "Si37 1.66, Si46 2.25"}, "loewdin_charges_e": {"Si37": 0.5, "Si46": 1.27, "F73": -0.46, "F74": -0.47, "mean of all atoms": 0.05}, "gap_eV": {"r²SCAN+rVV10": 1.46, "HSE06-D3(BJ)": 1.9}, "band_edges_from_the_vacuum_eV": {"r²SCAN+rVV10": {"highest_filled": -6.95, "lowest_empty": -5.49}, "HSE06-D3(BJ)": {"highest_filled": -7.33, "lowest_empty": -5.43}}, "dipole_e_Å": -1.23, "other_bonds_since_the_reactants": "Si46–F74 formed"}]}, "structures": {"about": "Positions in Å of the reacting groups and the atoms that hold them, with the vacuum along +z. The minima and saddles are r²SCAN+rVV10's. The slab is periodic in its plane, so two bonded atoms may be printed a cell apart.", "the surface before the step": "Si31 5.77 5.55 11.41; Si37 5.77 5.55 13.77; Si43 1.92 5.55 13.77; Si45 3.84 2.22 13.77; Si46 3.84 4.44 14.53; Si49 7.69 4.44 14.53; Si50 5.77 7.77 14.53; F64 3.85 4.44 16.13", "the surface after the step": "Si31 5.90 5.62 11.24; Si37 5.89 5.62 13.54; Si43 1.76 5.48 13.91; Si45 3.70 2.11 13.90; Si46 3.18 4.05 15.13; Si49 7.59 4.38 14.51; Si50 5.67 7.71 14.51; F64 2.29 3.54 16.35; F73 4.41 4.76 15.89; F74 4.46 4.79 13.42"}, "run_times": ["search for the step's paths with the learned potential PET-MAD and D3(BJ), 2 runs (74 atoms): 1,424 to 3,749 s each on 16 vCPUs (AMD EPYC, Intel Xeon).", "starts for a second search with the learned potential PET-MAD and D3(BJ), 2 runs (74 atoms): 184 to 266 s each on 8 vCPUs (AMD EPYC).", "searches for saddles and their ends with a learned potential, and not DFT, 2 runs (74 atoms): 68 to 148 s each on one shared H100.", "search for the lowest product with the learned potential PET-MAD and D3(BJ) (74 atoms): 232 s on 16 vCPUs (AMD EPYC).", "r²SCAN+rVV10 relaxation in our DFT code, with the learned potential PET-MAD choosing the steps, 7 runs (72 to 74 atoms): 32 to 71 s each on 16 vCPUs (AMD EPYC, Intel Xeon).", "r²SCAN+rVV10 single point in our DFT code, with a search for lower electronic states, 16 runs (72 to 74 atoms): 42 to 163 s each on 16 vCPUs (AMD EPYC, Intel Xeon, Intel Xeon 6975P-C).", "r²SCAN+rVV10 relaxation of a molecule in our DFT code, with the learned potential PET-MAD choosing the steps (2 atoms): 16 s on 8 vCPUs (AMD EPYC).", "r²SCAN+rVV10 single point of a molecule in our DFT code, with a search for lower electronic states (2 atoms): 18 s on 8 vCPUs (AMD EPYC).", "rev-vdW-DF2 single point of a molecule in our DFT code, with a search for lower electronic states (2 atoms): 8 s on 8 vCPUs (AMD EPYC).", "RPBE single point of a molecule in our DFT code, with a search for lower electronic states (2 atoms): 5 s on 8 vCPUs (AMD EPYC).", "HSE06-D3(BJ) single point of a molecule in our DFT code, with a search for lower electronic states (2 atoms): 14 s on 8 vCPUs (AMD EPYC).", "ωB97M-V single point of a molecule in our DFT code, with a search for lower electronic states (2 atoms): 33 s on 8 vCPUs (AMD EPYC).", "rev-vdW-DF2 single point in our DFT code, with a search for lower electronic states, 3 runs (72 to 74 atoms): 35 to 57 s each on 16 vCPUs (AMD EPYC, Intel Xeon).", "RPBE single point in our DFT code, with a search for lower electronic states, 3 runs (72 to 74 atoms): 26 to 47 s each on 16 vCPUs (AMD EPYC, Intel Xeon).", "HSE06-D3(BJ) single point in our DFT code, with a search for lower electronic states, 3 runs (72 to 74 atoms): 15 to 16 s each on one H200.", "ωB97M-V single point in our DFT code, with a search for lower electronic states, 2 runs (72 to 74 atoms): 32 to 34 s each on one H200.", "r²SCAN+rVV10 force constants by finite differences in our DFT code, 14 runs (72 to 74 atoms): 171 to 856 s each on 16 vCPUs (AMD EPYC, Intel Xeon, Intel Xeon 6975P-C, Intel Xeon Platinum 8488C).", "r²SCAN+rVV10 force constants by finite differences in our DFT code (2 atoms): 20 s on 8 vCPUs (AMD EPYC).", "r²SCAN+rVV10 search for saddles and their ends in our DFT code, with the learned potential PET-MAD choosing the steps, 2 runs (74 atoms): 2,805 to 8,418 s each on 16 vCPUs (AMD EPYC).", "rev-vdW-DF2 single points on 3 structures in our DFT code, with a search for lower electronic states, 3 runs (74 atoms): 160 to 398 s each on 16 vCPUs (AMD EPYC, Intel Xeon, Intel Xeon 6975P-C).", "RPBE single points on 3 structures in our DFT code, with a search for lower electronic states, 3 runs (74 atoms): 136 to 158 s each on 16 vCPUs (AMD EPYC, Intel Xeon 6975P-C).", "HSE06-D3(BJ) single points on 3 structures in our DFT code, with a search for lower electronic states (74 atoms): 38 s on one H200.", "HSE06-D3(BJ) single points on 3 structures in our DFT code, with a search for lower electronic states, 2 runs (74 atoms): 53 to 55 s each on one H100.", "search for open lines to the bond with the learned potential PET-MAD and D3(BJ) (74 atoms): 221 s on 16 vCPUs (Intel Xeon).", "search for an intact product with the learned potential PET-MAD and D3(BJ) (74 atoms): 306 s on 16 vCPUs (AMD EPYC).", "r²SCAN+rVV10 search for a direct attack in our DFT code, with the learned potential PET-MAD choosing the steps (74 atoms): 574 s on 16 vCPUs (Intel Xeon).", "single points of a molecule or a capped cluster in HSE06-D3(BJ), ωB97M-V, r²SCAN+rVV10, in a triple-zeta basis, in our DFT code, 5 runs (2 to 37 atoms): 4 to 230 s each on 8 vCPUs (AMD EPYC, AMD EPYC 9755)."]}